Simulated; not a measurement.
{"formula": "Zr4TaN4", "space_group": "I4/m", "property": "vacancy", "of": {"defect": "Zr vacancy", "charge": 0}, "method": {"name": "r²SCAN supercell, relaxed in a fixed cell", "program": "dft", "known_error": "In 25 pure metals the vacancy's energy was 0.3 eV from the measured one on average and up to 1.1 eV off; no alloy or metallic compound was checked, and of magnetic compounds only two oxides, whose O vacancies were 0.3 and 0.9 eV too high."}, "notes": ["It is in a supercell of 72 atoms that repeats every 10.0 Å.", "In the compound the chemical potential of Zr is at most its element's, and wherever it is lower, the vacancy costs less by as much.", "The values leave out spin–orbit coupling."], "caution": "Some of these results are doubtful; see the notes after them.", "values": {"formation_energy_with_its_atom_put_in_its_element_eV": 3.59, "the_same_with_no_atom_moved_eV": 4.21, "element_as": "ω-Zr (space group P6/mmm, lower in r²SCAN than its usual form)", "change_of_net_moment_muB": 0.0}, "structure": {"cell": {"a": 7.086, "c": 4.638}, "sites": [["Zr", "8h", 0.1985, 0.4003, 0], ["Ta", "2a", 0, 0, 0], ["N", "8h", 0.0976, 0.7045, 0]], "relaxed_in": "r²SCAN", "starting_structure": "a calculated one from the Alexandria database"}, "ground_state": {"method": "r²SCAN", "program": "dft", "energy_above_hull_meV_per_atom": 73, "magnetic_order": "none"}, "notes_on_the_results": {"notes": ["The energy with no atom moved is rough, since it adds the gain by relaxing as found on the relaxation's coarser k-points.", "Relaxing moves the nearest atoms: 5 N by 0.07 Å outwards on average.", "The final run's finer k-points raised the vacancy's energy by 0.18 eV, which is included. A learned potential (PET-OMat) gave DFT its first guess, and found no other low minimum by pushing the atoms around this vacancy."]}, "run_times": {"this_property": ["The learned potential PET-OMat, relaxations of a supercell with a vacancy (71 atoms, 1 defect position): 24 s on 16 vCPUs (AMD EPYC).", "r²SCAN relaxation in a fixed cell, 2 runs (16 k-points, 4 steps): 28 s (72 atoms) and 1.8 min (71 atoms) on 16 vCPUs.", "r²SCAN single point, 5 runs: from 24 s (9 atoms, 1,152 k-points) to 1.9 min (71 atoms, 144 k-points) on 16 vCPUs, summing to 4.8 min.", "r²SCAN single point (9 atoms, 128 k-points): 28 s on 4 vCPUs (Intel Xeon).", "Together these used 2.0 vCPU-hours.", "Its runs, timed or not, include those on the perfect crystal, but not any shared ones behind its element's energy."]}}